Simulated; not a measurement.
{"formula": "Cs3Cd2F7", "space_group": "I4/mmm", "property": "electric field gradients and quadrupole couplings", "method": {"name": "r²SCAN", "program": "dft", "known_error": "In our tests on 74 crystals, 83 quadrupole couplings of various elements lay typically 10% from the measured ones, and within 25% four times in five, though small ones can be far off."}, "notes": ["The gradients are for atoms at rest. Vzz is the tensor's principal value of largest size. A coupling is the size of eQVzz/h, for the isotope's tabulated quadrupole moment Q (Stone, IAEA, INDC(NDS)-0833, 2021). A site's number counts its element's sites in the structure's order.", "The remaining notes are on the crystal's structure and ground state.", "The gap of a halide in r²SCAN is typically 25 to 35% too narrow, by our tests."], "values": {"sites": {"Cs1": {"Vzz_1e21_V_per_m2": 0.59, "asymmetry": 0.0, "Vzz_axis": "along c", "isotope": "133Cs", "quadrupole_coupling_size_MHz": 0.049, "highest_NQR_line_MHz": 0.01}, "Cs2": {"Vzz_1e21_V_per_m2": -2.06, "asymmetry": 0.0, "Vzz_axis": "along c (towards a neighbouring F)", "isotope": "133Cs", "quadrupole_coupling_size_MHz": 0.171, "highest_NQR_line_MHz": 0.037}, "Cd": {"Vzz_1e21_V_per_m2": -2.25, "asymmetry": 0.0}, "F1": {"Vzz_1e21_V_per_m2": 8.8, "asymmetry": 0.0}, "F2": {"Vzz_1e21_V_per_m2": 4.91, "asymmetry": 0.0}, "F3": {"Vzz_1e21_V_per_m2": 8.29, "asymmetry": 0.02}}}, "structure": {"cell": {"a": 4.482, "c": 23.646}, "sites": [["Cs", "2a", 0, 0, 0], ["Cs", "4e", 0, 0, 0.1857], ["Cd", "4e", 0, 0, 0.4052], ["F", "2b", 0, 0, 0.5], ["F", "4e", 0, 0, 0.3118], ["F", "8g", 0, 0.5, 0.0943]], "relaxed_in": "r²SCAN", "starting_structure": "a calculated one from the Open Quantum Materials Database"}, "ground_state": {"method": "r²SCAN", "program": "dft", "energy_above_hull_meV_per_atom": 0, "magnetic_order": "none"}, "run_times": {"this_property": ["r²SCAN single point with electric field gradients (12 atoms, 243 k-points): 12 s on 4 vCPUs (Intel Xeon)."]}}